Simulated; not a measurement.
{"formula": "La2Zr2O7", "space_group": "C2/m", "property": "relaxed structure and formation energy", "method": {"name": "r²SCAN", "program": "dft", "known_error": "On oxides and halides in our tests, it missed measured formation enthalpies by 0.07 eV per atom and volumes by 1% on average. Its competing phases and elements may have used any of our builds. Put on one zero, their energies agreed within 0.13 meV per atom in nine of ten, but about one magnetic run in fifty ended in another state."}, "notes": ["A learned potential took the relaxation's first steps, and DFT finished it. No distortion of lower symmetry was looked for, except any that an order of spins or orbitals brings, so the crystal may be unstable against one.", "The hull is built from a list of measured and predicted phases of these elements, in the same method. Most of those were relaxed by a learned potential and then loosely by DFT, which in a few left the potential's cell as it was.", "In our tests the cohesive energies of 22 transition metals missed by 0.4 eV per atom on average, and a compound carries its elements' errors in proportion.", "A label such as O1 counts that element's sites, in the structure's order.", "The formation energy is relative to double hcp La, ω-Zr (lower in r²SCAN than its usual form) and O₂ molecules.", "The gap in r²SCAN is typically 20 to 30% too narrow, by our tests."], "structure": {"cell": {"a": 7.189, "b": 10.04, "c": 5.651, "beta": 100.51}, "sites": [["La", "4g", 0, 0.3072, 0], ["Zr", "4i", 0.2531, 0, 0.4023], ["O", "2c", 0, 0, 0.5], ["O", "4i", 0.4412, 0, 0.7195], ["O", "8j", 0.2327, 0.1642, 0.2057]], "relaxed_in": "r²SCAN", "before_relaxation": {"source": "a calculated one from the Alexandria database", "space_group": "C2/m", "cell": {"a": 7.215, "b": 10.126, "c": 5.704, "beta": 100.68}, "sites": [["La", "4g", 0, 0.3083, 0], ["Zr", "4i", 0.2535, 0, 0.3999], ["O", "2c", 0, 0, 0.5], ["O", "4i", 0.4409, 0, 0.7209], ["O", "8j", 0.2316, 0.165, 0.2024]]}}, "values": {"formation_energy_eV_per_atom": -3.645, "energy_above_hull_meV_per_atom": 156, "cohesive_energy_eV_per_atom": 7.2, "band_gap_eV": 4.6, "gap_is_direct": false, "least_direct_gap_eV": 4.69, "density_g_per_cm3": 4.74, "volume_Å3_per_atom": 18.23, "magnetic_order": "none", "dimensions_of_bonding": 3, "is_polar": false, "nearest_neighbours_Å": {"Zr–O": 1.98, "La–O": 2.35}, "neighbours": {"La": "6 O (2 at 2.35, 2 at 2.44 and 2 at 2.49 Å)", "Zr": "5 O (4 at 1.98 to 2.04 and 1 at 2.42 Å) [distorted ZrO₅ trigonal bipyramid]", "O1": "2 Zr at 2.00 Å (180° apart)", "O2": "2 Zr at 2.04 and 2.42 Å and 2 La at 2.49 Å", "O3": "1 Zr at 1.98 Å and 2 La at 2.35 and 2.44 Å"}, "shortest_distances_of_other_pairs_Å": {"Zr–Zr": 3.52, "La–Zr": 3.68, "La–La": 3.77}, "lowest_mixture_of_other_formulas": [{"formula": "La4Zr3O12", "space_group": "P-1", "share_of_atoms": 0.864, "formation_energy_eV_per_atom": -3.744, "structure_is_by_analogy": true}, {"formula": "ZrO2", "space_group": "P2_1/c", "share_of_atoms": 0.136, "formation_energy_eV_per_atom": -3.742, "structure_is_from": "the Materials Project"}], "energy_above_that_mixture_meV_per_atom": 99}, "measured": ["Measured on La2Zr2O7 (pyrochlore, Fd-3m): density 6.05 g/cm³ (ceramic, theoretical X-ray density, XRD lattice constant).", "Measured on La2Zr2O7 (Fd-3m): density 6.05 g/cm³.", "Measured on La2Zr2O7 (pyrochlore, Fd-3m): density 6 g/cm³ (theoretical density from XRD lattice parameter, X-ray diffraction).", "Measured on La2Zr2O7 (Fd-3m): formation enthalpy -4102 kJ/mol (powder, 298 K, high-temperature oxide melt drop solution calorimetry).", "Measured on La2Zr2O7 (Fd-3m): volume 14.35 Å³/atom (diffraction).", "Measured on La2Zr2O7 (Fd-3m): volume 14.26 Å³/atom (diffraction)."], "notes_on_the_results": {"notes": ["Through its 6 O, La shares edges with 3 La and 2 Zr, and corners with 4 Zr. Through its 5 O, Zr shares edges with 2 La and 1 Zr, and corners with 4 La and 1 Zr (Zr–O–Zr 180°).", "The crystal lies 156 meV per atom above another structure of this formula, a measured one (COD 2002248) in space group Fd-3m. That structure has a formation energy of −3.801 eV per atom and 14.4 Å³ per atom, and is listed with 22 atoms in its primitive cell. On its own mesh of k-points, that structure's gap is 4.6 eV in r²SCAN.", "No moments survive from a start with parallel spins.", "The band gap is indirect, from a point near k = (0.3, 1, −0.28) to Γ. The least direct gap lies at Γ. Here k is in the reciprocal axes of the conventional cell."]}, "run_times": {"relaxation_and_ground_state": ["The learned potential PET-MAD, first guess at the structure, which DFT may not use (11 atoms): 15 s on 4 vCPUs (AMD EPYC).", "r²SCAN single point, 2 runs (11 atoms): 8 s (48 k-points, spin-polarised) and 13 s (216 k-points) on 4 vCPUs (AMD EPYC).", "r²SCAN relaxation (11 atoms, 48 k-points, 7 steps): 12 s on 4 vCPUs (Intel Xeon).", "r²SCAN single point with band energies, 2 runs (11 atoms, 48 k-points): 8 s (bands at 15 k-points) and 9 s (bands at 90 k-points) on 4 vCPUs (AMD EPYC).", "Together these used 4.3 vCPU-minutes."]}}